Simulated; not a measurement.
{"formula": "La6SiP2S3", "space_group": "C2/m", "property": "electric field gradients and quadrupole couplings", "method": {"name": "r²SCAN+rVV10", "program": "dft", "known_error": "In our tests on 74 crystals, 83 quadrupole couplings of various elements lay typically 10% from the measured ones, and within 25% four times in five, though small ones can be far off."}, "notes": ["The gradients are for atoms at rest. Vzz is the tensor's principal value of largest size. A coupling is the size of eQVzz/h, for the isotope's tabulated quadrupole moment Q (Stone, IAEA, INDC(NDS)-0833, 2021). A site's number counts its element's sites in the structure's order."], "caution": "Some of these results are doubtful; see the notes after them.", "structure": {"cell": {"a": 18.482, "b": 4.246, "c": 8.481, "beta": 103.13}, "sites": [["La", "4i", 0.166, 0, 0.0863], ["La", "4i", 0.1679, 0, 0.5798], ["La", "4i", 0.499, 0, 0.7502], ["Si", "2a", 0, 0, 0], ["P", "4i", 0.3321, 0, 0.6647], ["S", "2c", 0, 0, 0.5], ["S", "4i", 0.3329, 0, 0.1681]], "relaxed_in": "r²SCAN+rVV10", "starting_structure": "a calculated one from the Alexandria database"}, "values": {"sites": {"La1": {"Vzz_1e21_V_per_m2": -3.45, "asymmetry": 0.13, "Vzz_axis": "along its bonds to S and Si", "isotope": "139La", "quadrupole_coupling_size_MHz": 17.2, "highest_NQR_line_MHz": 3.68}, "La2": {"Vzz_1e21_V_per_m2": 0.67, "asymmetry": 0.06, "Vzz_axis": "at 73° to its shortest bond (to P)", "isotope": "139La", "quadrupole_coupling_size_MHz": 3.33, "highest_NQR_line_MHz": 0.712}, "La3": {"Vzz_1e21_V_per_m2": 3.16, "asymmetry": 0.47, "Vzz_axis": "along its bonds to P and S", "isotope": "139La", "quadrupole_coupling_size_MHz": 15.8, "highest_NQR_line_MHz": 3.3}, "Si": {"Vzz_1e21_V_per_m2": null}, "P": {"Vzz_1e21_V_per_m2": 0.61, "asymmetry": 0.4}, "S1": {"Vzz_1e21_V_per_m2": -0.93, "asymmetry": 0.01, "isotope": "33S", "quadrupole_coupling_size_MHz": 1.56, "highest_NQR_line_MHz": 0.782}, "S2": {"Vzz_1e21_V_per_m2": -0.91, "asymmetry": 0.09, "isotope": "33S", "quadrupole_coupling_size_MHz": 1.53, "highest_NQR_line_MHz": 0.765}}}, "ground_state": {"method": "r²SCAN+rVV10", "program": "dft", "energy_above_hull_meV_per_atom": 15, "magnetic_order": "none"}, "notes_on_the_results": {"notes": ["In 10²¹ V/m², Vzz comes out as +0.16 (asymmetry 0.68) at Si. That isn't given as a value, since it changes much with the k-points.", "At La2, a coarser mesh of k-points changes the gradient by 20%.", "At P, S1 and S2, a coarser mesh of k-points may change the gradient by up to a quarter, or by 0.04 × 10²¹ V/m² where it is small."]}, "run_times": {"this_property": ["r²SCAN+rVV10 single point with electric field gradients, 2 runs (12 atoms): 14 s (288 k-points) and 23 s (648 k-points) on 16 vCPUs (AMD EPYC)."]}}